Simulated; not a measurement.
{"formula": "BN", "crystal": "cubic BN", "space_group": "F-43m", "property": "how much a point defect lowers the lattice thermal conductivity", "of": {"defect": "P on B's site", "site": "4a (0, 0, 0)", "charge": 2, "unpaired_electrons": 0, "guest's_distance_from_that_site_in_r²SCAN_Å": 0.0, "masses_amu": {"P": 31.0, "B": 10.8}, "1e20_per_cm3_as_percent_of_the_atoms": 0.059}, "series": ["Defects on B's site in cubic BN, at a charge of +2, as scatterers of heat", "P on B's site in cubic BN, at each charge, as a scatterer of heat", "P on B's site in different crystals, at a charge of +2, as a scatterer of heat"], "method": {"programs": "VASP 6.6.1 for the forces, phono3py 4.13 for three-phonon scattering and the Boltzmann equation, FourPhonon 1.3 for four-phonon scattering, and our own scripts for the sum over the three lowest branches, isotope scattering (by Tamura's formula), relaxations, force constants and T-matrix", "steps": ["The defect's spin and starting structure were taken from a separate search of ours in VASP, among several structures. By that search's energies in r²SCAN, set against HSE06's band edges, this is its stable charge for Fermi levels from 0 to 4.31 eV above the valence-band top, in a gap of 5.79 eV.", "It was relaxed in r²SCAN in supercells of 64 and 216 sites, and from r²SCAN's structure in HSE06 and in PBEsol in 64, each at that method's own lattice constants, in a uniform background charge. Since one k-point can distort a defect in the small supercell, r²SCAN relaxed it there with 4 symmetric ones, and the force that one alone then leaves was taken out of the other two methods' relaxations. Its distances and stretching constants are given for the large supercell in r²SCAN, and for the small one in the other two.", "In each of those, force constants were calculated for the guest and its first neighbours, and for any far-moved or spin-bearing atoms and their neighbours, by moves of ±0.02 Å, with symmetry used for equivalent atoms. In r²SCAN's small supercell that was done for the nearest 17 atoms, out to about the second neighbours, and every method takes the outer ones' part from there. HSE06 and PBEsol take the change from the small supercell to the large one from r²SCAN. Further out, to about 7 Å, the change in the force constants comes from the defect's strain and the pure crystal's third-order constants.", "Each phonon's rate of scattering is the T-matrix's, which holds to all orders for one defect in an endless crystal (after Mingo and others, 2010). It's averaged over the defect's orientations, multiplied by the concentration, and added to the phonon's other rates. A rate that is given for a frequency is a weighted mean over the phonons within about 12% of it, each scaled to it as the fourth power (or within about 20% and as the square, for the pure crystal's). So near a sharp resonance it can be far from the rate at that very frequency. Mass and bonds interfere, so their separate parts don't add up to the whole. A resonance here is a frequency at which one scattering channel's phase shift rises through an odd multiple of π/2, where that channel scatters as strongly as it can. It may be sharp or very broad, and is counted only if the shift goes on by at least 0.1π before it falls back. The shifts are found with the crystal's spectrum smoothed over about 0.2% of its highest frequency, so a resonance that needs a sharper feature of that spectrum, such as a flat band's edge, isn't counted. In 200 tests on coarser grids of frequencies and wavevectors, 96% gave the same result within 3%. In the others the lowest resonance moved by up to 60%, or was found on only one grid.", "The pure crystal was relaxed in each method, at 0 K and with no thermal expansion. HSE06's was relaxed in r²SCAN with the hybrid's change in the forces and stress added, as found in a supercell of 64 atoms.", "Its harmonic force constants come from moving each atom by ±0.02 Å, in r²SCAN in a supercell of 216 atoms. HSE06's and PBEsol's are those, plus the method's own difference from r²SCAN in 64 atoms. Each supercell has one k-point, away from Γ, and a cutoff of 420 eV. The dipoles' long-range part has VASP's Born charges in PBEsol, and the electronic permittivity in r²SCAN from our DFT code. It's multiplied by 0.97 in HSE06 and 0.83 in PBEsol, as fitted to their distant force constants.", "Its third- and fourth-order constants were fitted to the forces in small, randomly shaken supercells, in r²SCAN and in PBEsol. HSE06 has no fit of its own. It takes r²SCAN's, with the third order multiplied by 1.06, the ratio of the two methods' cubic forces in one shaken supercell.", "The conductivity is the lattice's alone, with three-phonon, four-phonon and natural isotope scattering, and is a mean over directions unless one is named. Relaxation times were summed over a mesh of 29,791 wavevectors, except in the three lowest branches, which our own script summed over 6,000 distinct ones that crowd towards Γ. There the three- and four-phonon rates are interpolated, with the three-phonon ones near Γ calculated on meshes two and four times as fine. For longer waves than were calculated, both are taken to fall as the square of the frequency. What the full solution of the Boltzmann equation adds to the relaxation times' result was taken from a mesh of 9,261 wavevectors, and the tunnelling between branches was added."], "known_error": "This method missed our pass mark against measurements at 300 K. For 11 impurities that give few free carriers, r²SCAN's added thermal resistivity is typically off by a factor of 1.6, either way, where the mark was 1.5. The worst three are off by 2.5 to 3, and the conductivity itself typically by 22%. Of 21 pairs of their samples that differ clearly, 15 are in the right order. A twelfth impurity gave no result. It's much worse for dopants that give free carriers. For five in Si, 3C-SiC and GaN, the measured added resistivity is typically four times r²SCAN's, and can be far more, probably because the carriers' own scattering is left out. So these values aren't those of a crystal with that many free carriers. The change in the force constants is cut off beyond the nearest atoms, in every method alike. Against r²SCAN's own forces for a frozen sound wave, on ten dopants, that put the bonds' part of the scattering off by about 10% in the middle of the acoustic band, and by a typical factor of 1.5 (2.7 at worst) at the lowest frequencies tested, either way. Against published calculations of 12 defects, r²SCAN's added resistivity is within 40% for nine. For three shallow dopants it's about two to four times smaller than theirs, which we haven't explained."}, "results": {"r²SCAN": {"mean_conductivity_at_300_K_without_free_carriers_W_per_m_K": {"pure": 788, "1e17 per cm³": 787, "1e18 per cm³": 779, "1e19 per cm³": 712, "1e20 per cm³": 468, "1e21 per cm³": 207}, "defects_per_cm3_that_lower_it_by": {"a tenth": 1e+19, "half": 1.7e+20}, "with_1e20_defects_per_cm3": {"fall_at_300_K_percent": 41, "added_thermal_resistivity_at_300_K_m_K_per_kW": 0.87, "conductivity_at_300_K_with_part_of_the_scattering_W_per_m_K": {"the change of mass alone": 462, "the change of the bonds alone": 689}, "other_conductivities_W_per_m_K": {"at 200 K": {"pure": 1530, "with_defects": 905}, "at 400 K": {"pure": 588, "with_defects": 364}, "at 600 K": {"pure": 414, "with_defects": 282}, "with boundaries that limit free paths to 20 nm, at 300 K": {"pure": 67.5, "with_defects": 57.8}, "with boundaries that limit free paths to 100 nm, at 300 K": {"pure": 216, "with_defects": 149}, "with boundaries that limit free paths to 1000 nm, at 300 K": {"pure": 535, "with_defects": 303}}, "below_which_half_of_the_heat_is_carried_by_relaxation_times_at_300_K": {"frequency_THz": {"pure": 11}, "free_path_nm": {"pure": 270}}, "mean_scattering_rates_of_phonons_at_300_K_per_ns": {"3 THz": {"by_the_defects": 0.072, "by_their_mass_alone": 0.062, "by_their_bonds_alone": 0.011, "in_the_pure_crystal": 5.4}, "4 THz": {"by_the_defects": 0.25, "by_their_mass_alone": 0.21, "by_their_bonds_alone": 0.04, "in_the_pure_crystal": 9.0}, "6 THz": {"by_the_defects": 1.5, "by_their_mass_alone": 1.4, "by_their_bonds_alone": 0.24, "in_the_pure_crystal": 19}, "8 THz": {"by_the_defects": 6.7, "by_their_mass_alone": 6.9, "by_their_bonds_alone": 0.81, "in_the_pure_crystal": 27}, "12 THz": {"by_the_defects": 97, "by_their_mass_alone": 110, "by_their_bonds_alone": 3.5, "in_the_pure_crystal": 39}, "16 THz": {"by_the_defects": 90, "by_their_mass_alone": 84, "by_their_bonds_alone": 14, "in_the_pure_crystal": 69}}}, "lowest_resonance": "none up to 24 THz, below which over 90% of the pure crystal's heat is carried", "the_guest's_neighbours": [{"to": "4 N", "distance_Å": 1.62, "stretching_constant_eV_per_Å2": 24.2}], "B's_neighbours_in_the_pure_crystal": [{"to": "4 N", "distance_Å": 1.56, "stretching_constant_eV_per_Å2": 9.3}], "principal_stiffnesses_against_moving_that_atom_alone_eV_per_Å2": {"P": [56.7, 56.7, 56.7], "B in the pure crystal": [33.1, 33.1, 33.1]}}, "HSE06": {"mean_conductivity_at_300_K_without_free_carriers_W_per_m_K": {"pure": 879, "1e17 per cm³": 878, "1e18 per cm³": 868, "1e19 per cm³": 792, "1e20 per cm³": 518, "1e21 per cm³": 229}, "defects_per_cm3_that_lower_it_by": {"a tenth": 1e+19, "half": 1.7e+20}, "with_1e20_defects_per_cm3": {"fall_at_300_K_percent": 41, "added_thermal_resistivity_at_300_K_m_K_per_kW": 0.79, "conductivity_at_300_K_with_part_of_the_scattering_W_per_m_K": {"the change of mass alone": 513, "the change of the bonds alone": 772}, "other_conductivities_W_per_m_K": {"at 200 K": {"pure": 1720, "with_defects": 1010}, "at 400 K": {"pure": 651, "with_defects": 401}, "at 600 K": {"pure": 460, "with_defects": 312}, "with boundaries that limit free paths to 20 nm, at 300 K": {"pure": 69.4, "with_defects": 59.7}, "with boundaries that limit free paths to 100 nm, at 300 K": {"pure": 226, "with_defects": 156}, "with boundaries that limit free paths to 1000 nm, at 300 K": {"pure": 579, "with_defects": 325}}, "below_which_half_of_the_heat_is_carried_by_relaxation_times_at_300_K": {"frequency_THz": {"pure": 11}, "free_path_nm": {"pure": 310}}, "mean_scattering_rates_of_phonons_at_300_K_per_ns": {"3 THz": {"by_the_defects": 0.069, "by_their_mass_alone": 0.059, "by_their_bonds_alone": 0.01, "in_the_pure_crystal": 4.7}, "4 THz": {"by_the_defects": 0.23, "by_their_mass_alone": 0.2, "by_their_bonds_alone": 0.036, "in_the_pure_crystal": 8.4}, "6 THz": {"by_the_defects": 1.5, "by_their_mass_alone": 1.3, "by_their_bonds_alone": 0.21, "in_the_pure_crystal": 16}, "8 THz": {"by_the_defects": 6.4, "by_their_mass_alone": 6.3, "by_their_bonds_alone": 0.72, "in_the_pure_crystal": 23}, "12 THz": {"by_the_defects": 96, "by_their_mass_alone": 100, "by_their_bonds_alone": 3.2, "in_the_pure_crystal": 35}, "16 THz": {"by_the_defects": 91, "by_their_mass_alone": 85, "by_their_bonds_alone": 14, "in_the_pure_crystal": 65}}}, "lowest_resonance": "none up to 24 THz, below which over 90% of the pure crystal's heat is carried", "the_guest's_neighbours": [{"to": "4 N", "distance_Å": 1.62, "stretching_constant_eV_per_Å2": 25.5}], "B's_neighbours_in_the_pure_crystal": [{"to": "4 N", "distance_Å": 1.56, "stretching_constant_eV_per_Å2": 10.5}], "principal_stiffnesses_against_moving_that_atom_alone_eV_per_Å2": {"P": [58.2, 58.2, 58.2], "B in the pure crystal": [34.8, 34.8, 34.8]}}, "PBEsol": {"mean_conductivity_at_300_K_without_free_carriers_W_per_m_K": {"pure": 844, "1e17 per cm³": 843, "1e18 per cm³": 833, "1e19 per cm³": 759, "1e20 per cm³": 494, "1e21 per cm³": 216}, "defects_per_cm3_that_lower_it_by": {"a tenth": 1e+19, "half": 1.7e+20}, "with_1e20_defects_per_cm3": {"fall_at_300_K_percent": 41, "added_thermal_resistivity_at_300_K_m_K_per_kW": 0.84, "conductivity_at_300_K_with_part_of_the_scattering_W_per_m_K": {"the change of mass alone": 493, "the change of the bonds alone": 739}, "other_conductivities_W_per_m_K": {"at 200 K": {"pure": 1640, "with_defects": 949}, "at 400 K": {"pure": 626, "with_defects": 385}, "at 600 K": {"pure": 436, "with_defects": 297}, "with boundaries that limit free paths to 20 nm, at 300 K": {"pure": 69.5, "with_defects": 59.6}, "with boundaries that limit free paths to 100 nm, at 300 K": {"pure": 225, "with_defects": 155}, "with boundaries that limit free paths to 1000 nm, at 300 K": {"pure": 566, "with_defects": 317}}, "below_which_half_of_the_heat_is_carried_by_relaxation_times_at_300_K": {"frequency_THz": {"pure": 11}, "free_path_nm": {"pure": 290}}, "mean_scattering_rates_of_phonons_at_300_K_per_ns": {"3 THz": {"by_the_defects": 0.077, "by_their_mass_alone": 0.065, "by_their_bonds_alone": 0.012, "in_the_pure_crystal": 5.2}, "4 THz": {"by_the_defects": 0.26, "by_their_mass_alone": 0.23, "by_their_bonds_alone": 0.042, "in_the_pure_crystal": 9.2}, "6 THz": {"by_the_defects": 1.7, "by_their_mass_alone": 1.5, "by_their_bonds_alone": 0.25, "in_the_pure_crystal": 17}, "8 THz": {"by_the_defects": 7.8, "by_their_mass_alone": 7.4, "by_their_bonds_alone": 0.81, "in_the_pure_crystal": 23}, "12 THz": {"by_the_defects": 120, "by_their_mass_alone": 120, "by_their_bonds_alone": 3.6, "in_the_pure_crystal": 37}, "16 THz": {"by_the_defects": 85, "by_their_mass_alone": 79, "by_their_bonds_alone": 16, "in_the_pure_crystal": 69}}}, "lowest_resonance": "none up to 24 THz, below which over 90% of the pure crystal's heat is carried", "the_guest's_neighbours": [{"to": "4 N", "distance_Å": 1.63, "stretching_constant_eV_per_Å2": 24.1}], "B's_neighbours_in_the_pure_crystal": [{"to": "4 N", "distance_Å": 1.56, "stretching_constant_eV_per_Å2": 10.0}], "principal_stiffnesses_against_moving_that_atom_alone_eV_per_Å2": {"P": [54.2, 54.2, 54.2], "B in the pure crystal": [33.0, 33.0, 33.0]}}}, "agreement": "At 300 K, 1e20 of these defects per cm³ lower the mean conductivity by 41% in r²SCAN, 41% in HSE06 and 41% in PBEsol. So the methods agree closely on the added resistivity, whose largest value is 1.10 times the smallest. Beside that of the B that it replaces, the guest's mean stiffness is 72% higher in r²SCAN, 67% higher in HSE06 and 64% higher in PBEsol. In every method the change of mass alone scatters more than that of the bonds. None of them has a resonance in the range that was searched.", "structure": {"host": {"cell_in_Å": {"r²SCAN": {"a": 3.613}, "HSE06": {"a": 3.597}, "PBEsol": {"a": 3.607}}, "sites_in_r²SCAN": [["B", "4a", 0.0, 0.0, 0.0], ["N", "4c", 0.25, 0.25, 0.25]], "starting_structure": "a measured one from the Crystallography Open Database"}, "the_guest's_place_in_r²SCAN_as_fractions_of_the_cell": [0.0, 0.0, 0.0], "nearby_atoms_in_r²SCAN_in_Å_from_the_guest_with_x_along_a_and_y_in_the_plane_of_a_and_b": [["P", 0.0, 0.0, 0.0], ["N", 0.94, 0.94, 0.94], ["N", -0.94, -0.94, 0.94], ["N", -0.94, 0.94, -0.94], ["N", 0.94, -0.94, -0.94], ["B", 1.86, 1.86, -0.03], ["B", -1.86, -1.86, -0.03], ["B", -1.86, -0.03, -1.86], ["B", 0.03, 1.86, -1.86], ["B", 1.86, -0.03, 1.86], ["B", 0.03, -1.86, 1.86], ["B", 1.86, -1.86, 0.03], ["B", -0.03, -1.86, -1.86], ["B", 1.86, 0.03, -1.86], ["B", -1.86, 1.86, 0.03], ["B", -1.86, 0.03, 1.86], ["B", -0.03, 1.86, 1.86]]}, "notes": {"on all the methods": ["These values are for this defect alone, spread at random, with no clusters or precipitates. The higher concentrations may be far more than the crystal can dissolve.", "A charged defect comes with free carriers or with other defects that balance its charge, and their own scattering is left out, as is any heat that carriers conduct. For a shallow dopant, the free carriers can scatter more than the dopant does.", "The charge's pull on the ions is included only within the supercell. In 16 tests in r²SCAN, carrying it on to 11 Å by Coulomb's law typically raised the added resistivity by about 10% (from −4 to +21%), so it's probably a little low here, unless other charges screen that pull. The rates at the lowest frequencies typically rose by half, and at most nearly threefold, while some others fell. In 56 more tests it moved the lowest resonance by over 10% in about a tenth, and at most by a factor of two.", "Spin–orbit coupling is left out.", "In r²SCAN, the added resistivity at 1e20 per cm³ changes by 1.3% without the finest mesh of wavevectors, by relaxation times, and by 1.9% if the second neighbours' own force constants come from the strain alone.", "The pure crystal's own force constants and scattering rates were calculated once beforehand, in 86 core-hours, which the runs below leave out.", "VASP prints its BRMIX warning once in a charged cell's first, rough run, since that starts from neutral atoms' density. That one is harmless."]}, "run_times": ["r²SCAN relaxation in VASP (64 atoms): 362 s on 32 vCPUs (AMD EPYC).", "r²SCAN relaxation in VASP, 2 runs (64 to 216 atoms): 37 to 494 s each on 16 vCPUs (Intel Xeon).", "r²SCAN force constants in VASP, 2 runs (64 to 216 atoms): 301 to 2,314 s each on 16 vCPUs (AMD EPYC).", "the change in the force constants, and the supercell's stability, 4 runs: 2 to 3 s each on 4 vCPUs (AMD EPYC, Intel Xeon).", "the T-matrix, and the Boltzmann equation in phono3py, 3 runs: 283 to 355 s each on 16 vCPUs (AMD EPYC, Intel Xeon).", "the scattering's phase shifts, for any resonances, 3 runs: 87 to 108 s each on 16 vCPUs (Intel Xeon).", "HSE06 relaxation in VASP (64 atoms): 71 s on 16 vCPUs (Intel Xeon).", "HSE06 force constants in VASP (64 atoms): 715 s on 16 vCPUs (AMD EPYC).", "PBEsol relaxation in VASP (64 atoms): 27 s on 16 vCPUs (Intel Xeon).", "PBEsol force constants in VASP (64 atoms): 140 s on 16 vCPUs (AMD EPYC)."]}